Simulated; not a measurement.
{"formula": "SrTa4O11", "space_group": "P6_322", "property": "relaxed structure and formation energy", "method": {"name": "r²SCAN", "program": "dft", "known_error": "On oxides and halides in our tests, it missed measured formation enthalpies by 0.07 eV per atom and volumes by 1% on average. Its competing phases and elements may have used one too. Put on one zero, their energies agreed within 0.13 meV per atom in nine of ten, but about one magnetic run in fifty ended in another state."}, "notes": ["A learned potential took the relaxation's first steps, and DFT finished it. No distortion of lower symmetry was looked for, except any that an order of spins or orbitals brings, so the crystal may be unstable against one.", "The values with spin–orbit coupling rest on a further run, with no atom moved. All the others leave it out.", "The hull is built from a list of measured and predicted phases of these elements, in the same method. Most of those were relaxed by a learned potential and then loosely by DFT, which in a few left the potential's cell as it was.", "In our tests the cohesive energies of 22 transition metals missed by 0.4 eV per atom on average, and a compound carries its elements' errors in proportion.", "A label such as Ta1 counts that element's sites, in the structure's order.", "The formation energy is relative to fcc Sr (ferromagnetic in r²SCAN, unlike the real metal; the moments lower that metal by about 8 meV per Sr atom), bcc Ta and O₂ molecules.", "Our list of phases has no other structure of this formula, so none was compared.", "In a wide-gap oxide of Ti, V, Nb, Ta, Mo or W, the gap in r²SCAN is typically 0 to 15% below the measured edge of absorption, by our tests.", "With spin–orbit coupling a gap in r²SCAN is usually too narrow, so it needn't be nearer the real one than the gap without."], "values": {"formation_energy_eV_per_atom": -3.221, "energy_above_hull_meV_per_atom": 0, "cohesive_energy_eV_per_atom": 7.28, "band_gap_eV": 4.05, "gap_is_direct": false, "least_direct_gap_eV": 4.16, "density_g_per_cm3": 7.81, "volume_Å3_per_atom": 13.12, "magnetic_order": "none", "formation_energy_with_spin_orbit_eV_per_atom": -3.217, "band_gap_with_spin_orbit_eV": 3.84, "least_direct_gap_with_spin_orbit_eV": 4.03, "dimensions_of_bonding": 3, "is_polar": false, "nearest_neighbours_Å": {"Ta–O": 1.96, "Sr–O": 2.52}, "neighbours": {"Sr": "8 O (6 at 2.52 and 2 at 2.67 Å)", "Ta1": "6 O at 1.98 Å [TaO₆ octahedron, angles 84 to 101°]", "Ta2": "7 O (6 at 1.96 to 2.06 and 1 at 2.50 Å) [distorted TaO₇ pentagonal bipyramid]", "O1": "3 Ta at 2.06 Å and 1 Sr at 2.67 Å", "O2": "3 Ta (2 at 1.98 and 1 at 2.50 Å, the nearest two 156° apart)", "O3": "2 Ta at 1.96 and 1.98 Å (139° apart) and 1 Sr at 2.52 Å"}, "shortest_distances_of_other_pairs_Å": {"Ta–Ta": 3.5, "Sr–Ta": 3.62}, "lowest_mixture_of_other_formulas": [{"formula": "SrTa2O6", "space_group": "Pnma", "share_of_atoms": 0.562, "formation_energy_eV_per_atom": -3.296, "structure_is_from": "the Materials Project"}, {"formula": "Ta2O5", "space_group": "C2/c", "share_of_atoms": 0.438, "formation_energy_eV_per_atom": -3.09, "structure_is_by_analogy": true}], "energy_above_that_mixture_meV_per_atom": -15}, "measured": ["Measured at 295 K: a = 6.254 Å and c = 12.332 Å (Heunen et al., Acta Crystallographica C, 1995; COD 2003880). The relaxed volume is 0.5% larger. In the measured cell, the relaxed fractional coordinates put every atom within 0.02 Å of its measured place.", "Measured: volume 13.05 Å³/atom (295 K, diffraction)."], "structure": {"cell": {"a": 6.263, "c": 12.356}, "sites": [["Sr", "2c", "1/3", "2/3", 0.25], ["Ta", "2d", "1/3", "2/3", 0.75], ["Ta", "6g", 0.6433, 0, 0], ["O", "4f", "1/3", "2/3", 0.0342], ["O", "6g", 0.2448, 0, 0], ["O", "12i", 0.0624, 0.4344, 0.6542]], "relaxed_in": "r²SCAN", "before_relaxation": {"source": "a measured one from the Crystallography Open Database", "space_group": "P6_322", "cell": {"a": 6.254, "c": 12.332}, "sites": [["Sr", "2c", "1/3", "2/3", 0.25], ["Ta", "2d", "1/3", "2/3", 0.75], ["Ta", "6g", 0.643, 0, 0], ["O", "4f", "1/3", "2/3", 0.0347], ["O", "6g", 0.2468, 0, 0], ["O", "12i", 0.0614, 0.4315, 0.6546]]}}, "notes_on_the_results": {"notes": ["Through its 8 O, Sr shares edges with 9 Ta. Through its 6 O, Ta1 shares edges with 3 Sr, and corners with 6 Ta (Ta–O–Ta 139°). Through its 7 O, Ta2 shares edges with 2 Sr and 4 Ta, and corners with 4 Ta.", "The relaxed crystal is itself among the listed phases, one from the Materials Project, and the Materials Project or the COD lists a sample in its space group.", "No moments survive from a start with parallel spins.", "The band gap is indirect, from a point near k = (0, 0, 0.42) to a point near k = (0.32, 0.32, 0.18). The least direct gap lies at a point near k = (0, 0, 0.28). Here k is in the reciprocal axes of the conventional cell."]}, "run_times": {"relaxation_and_ground_state": ["The learned potential PET-MAD, first guess at the structure, which DFT may not use (32 atoms): 17 s on 4 vCPUs (AMD EPYC).", "r²SCAN single point, 3 runs (32 atoms): from 20 s (32 k-points) to 40 s (32 k-points, spin-polarised) on 4 vCPUs (Intel Xeon), summing to 98 s.", "r²SCAN relaxation (32 atoms, 32 k-points, 5 steps): 10 s on 16 vCPUs (AMD EPYC).", "r²SCAN single point with band energies, 3 runs (32 atoms, 32 k-points): from 18 s (bands at 41 k-points) to 19 s (bands at 18 k-points) on 16 vCPUs (Intel Xeon), summing to 56 s.", "r²SCAN+SOC single point with band energies, 2 runs (32 atoms, 32 k-points): 36 s (with a search for the band edges over many further k-points) and 39 s (bands at 13 k-points) on 16 vCPUs.", "Together these used 45 vCPU-minutes."]}}